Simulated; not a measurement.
{"formula": "C9H10AgClN6O4", "space_group": "P-1", "property": "refractive index and optical absorption", "method": {"name": "r²SCAN+rVV10 by independent particles, moved to HSE06's gap, without excitons, local fields, phonons or spin–orbit coupling", "program": "dft", "known_error": "In our tests on three crystals of molecules or rare-gas atoms the refractive index was 6 to 9% too high, partly because their relaxed cells are denser than the measured ones."}, "notes": ["Local fields, which are strong in a molecule or a molecular ion, would lower the index most along its bonds, and can halve the birefringence, though they hardly changed a carbonate's.", "The onsets rest on HSE06's gap, which is too narrow in such crystals, and leave out excitons, which lower a real edge and so take back much of that error, or reverse it. In our two tests, that gap lay 0.3 and 0.4 eV above the measured edge of absorption.", "Coordinates of k are in the reciprocal axes of the conventional cell.", "The remaining notes are on the crystal's structure and ground state.", "r²SCAN+rVV10 puts Cu's and Ag's filled d levels too high, so such a compound's gap is typically 0.6 to 1.1 eV too narrow, and can close."], "caution": "Some of these results are doubtful; see the notes after them.", "structure": {"cell": {"a": 6.202, "b": 10.625, "c": 11.341, "alpha": 111.82, "beta": 99.64, "gamma": 91.47}, "sites": [["Ag", "2i", 0.1673, 0.1101, 0.093], ["C", "2i", 0.0606, 0.6351, 0.942], ["C", "2i", 0.1472, 0.1369, 0.394], ["C", "2i", 0.2573, 0.1195, 0.5085], ["C", "2i", 0.2764, 0.5316, 0.6046], ["C", "2i", 0.275, 0.8156, 0.0389], ["C", "2i", 0.3058, 0.1517, 0.8374], ["C", "2i", 0.4105, 0.6364, 0.7157], ["C", "2i", 0.41, 0.2812, 0.8927], ["C", "2i", 0.42, 0.0423, 0.8463], ["O", "2i", 0.0195, 0.3503, 0.7293], ["O", "2i", 0.2316, 0.8321, 0.2927], ["O", "2i", 0.2282, 0.7642, 0.469], ["O", "2i", 0.36, 0.621, 0.2845], ["N", "2i", 0.0623, 0.1526, 0.3024], ["N", "2i", 0.071, 0.7713, 0.973], ["N", "2i", 0.2433, 0.5897, 0.9834], ["N", "2i", 0.3724, 0.9422, 0.0929], ["N", "2i", 0.3804, 0.7056, 0.0454], ["N", "2i", 0.484, 0.2786, 0.1954], ["H", "2i", 0.0849, 0.4329, 0.1125], ["H", "2i", 0.2045, 0.5772, 0.5372], ["H", "2i", 0.1362, 0.1347, 0.7881], ["H", "2i", 0.1485, 0.486, 0.6359], ["H", "2i", 0.1866, 0.0272, 0.5139], ["H", "2i", 0.2426, 0.2079, 0.5942], ["H", "2i", 0.339, 0.3733, 0.8931], ["H", "2i", 0.3781, 0.4521, 0.5591], ["H", "2i", 0.3405, 0.9392, 0.8024], ["H", "2i", 0.4306, 0.1099, 0.5039], ["Cl", "2i", 0.2009, 0.7165, 0.3291]], "relaxed_in": "r²SCAN+rVV10", "starting_structure": "a measured one from the Crystallography Open Database"}, "values": {"refractive_index_at_long_wavelengths": 1.69, "electronic_permittivity": 2.87, "refractive_index_at_589_nm": 1.73, "refractive_index_at_589_nm_by_polarisation": {"at 31° from c": 1.58, "at 22° from b": 1.74, "at 46° from a": 1.85}, "birefringence_at_long_wavelengths": 0.255, "birefringence_at_589_nm": 0.277, "abbe_number": 29, "onset_of_direct_absorption_at_1_per_μm_eV": 3.49, "onset_above_band_gap_eV": 0.01, "onset_of_direct_absorption_at_10_per_μm_eV": 4.29, "direct_absorption_at_589_nm_per_μm": 0, "efficiency_of_an_ideal_solar_cell_0.5_μm_thick_by_direct_absorption_percent": 0.6}, "ground_state": {"method": "r²SCAN+rVV10", "program": "dft", "energy_above_hull_meV_per_atom": 532, "magnetic_order": "none"}, "notes_on_the_results": {"notes": ["Every transition is moved up by 1.18 eV, which makes the least direct gap 3.49 eV, as in HSE06. That is also its band gap, to within 0.02 eV.", "The transition across r²SCAN+rVV10's least direct gap, at the zone-boundary point k = (0.5, 0, 0), is weak: its Kane energy 2|p|²/m is 0.04 eV, as a mean over polarisations. The first transition at that point whose mean Kane energy is 1 eV or more lies 2.57 eV higher.", "Some polarisation reaches 1 per μm at 3.49 eV, but from 3.80 to 4.08 eV none does, and only at 5.07 eV do they all. The first polarisation lies at 38° from a and the last at 16° from c, 33° apart. In between, the strongest absorption falls back to 0.00 per μm, at 3.93 eV.", "Up to 10 eV, the mean ε₂, smoothed by 0.1 eV, has 6 peaks, of which the lowest in energy and the most prominent are 0.55 at 4.2 eV, 2.2 at 6.0 eV, 1.8 at 7.0 eV and 3.9 at 9.6 eV.", "A weaker band lies below the main absorption, and the onset at 1 per μm may be either's.", "The remaining notes are on the crystal's structure and ground state.", "Its volume ends 6% smaller than in the measured structure from which it began. The calculation leaves out thermal and zero-point expansion."]}, "run_times": {"this_property": ["HSE06 single point with band energies (62 atoms, 16 k-points, bands at 5 k-points): 87 s on 32 vCPUs (Intel Xeon).", "r²SCAN+rVV10 single point with independent-particle optics (62 atoms, 36 k-points, 18-point k-mesh for the optics, 285 bands, k·p interpolation between the k-points): 1.8 min on 16 vCPUs (Intel Xeon).", "r²SCAN+rVV10 single point with independent-particle optics (62 atoms, 36 k-points, 1 k-point for the optics, 82 empty bands): 73 s on 16 vCPUs (Intel Xeon).", "Together these used 94 vCPU-minutes."]}}